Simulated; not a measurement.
{"formula": "Pu5Ru3", "space_group": "I4/mcm", "property": "optical response and colour of a metal", "method": {"name": "r²SCAN", "program": "dft", "known_error": "In our tests on 21 metals, its reflectance near 633 nm missed the measured one by 4 percentage points in the median, but by 19 to 28 in copper, TiN and AuAl₂, and in an earlier test by 38 in VN."}, "notes": ["The spectrum is that of independent particles, without local fields or spin–orbit coupling. The free electrons' damping isn't calculated, but taken as 0.1 eV. The transitions between bands are smeared by 0.1 eV, and their lifetimes, which would smooth peaks and dips, are left out.", "A reflectance is a flat surface's at normal incidence, and the colour is that of its mirror reflection in daylight. They and ε are means over polarisations. The film is free-standing and has that mean ε, and the sunlight is AM1.5G. The sphere is far smaller than the wavelength, and a value for a range is a mean over photon energy.", "These are the figures of the magnetic order that is given, and can change much with that order. The plasma energy and colour can be far off if the moments are false. Correlation, which makes the electrons of a narrow f band heavier, is left out, so the real plasma energies are probably lower. r²SCAN misplaces the f levels of Pu, so the transitions from or to them are unreliable.", "The lowest plasmon is taken as the first energy at which ε₁ rises through zero with an ε₂ under 2, or under 5 if that zero is sharp. The strongest peak of energy loss can lie far higher. Over 8 eV ε₁ often grazes zero, so the plasmon can be many eV wide, and another zero could have counted. Its energy hasn't been tested against measurement.", "The remaining notes are on the crystal's structure and ground state.", "A partly filled 5f shell has several states in r²SCAN, and a calculation can end in one that is up to 0.1 eV per atom above the lowest, with another gap and another ranking of the magnetic orders. In our tests, r²SCAN's volumes for metals with moments on plutonium ran from 6% too small to 10% too large.", "The ground state's moments on plutonium are the spins alone, without the orbital moments that spin–orbit coupling brings. The real moments on plutonium, and their order, may be quite different, and in many such metals they vanish.", "DFT can miss strong correlation in the 5f bands of plutonium, so the real states at the Fermi level may be quite different.", "r²SCAN can give a metal moments that are too large, or that the real one lacks, and can choose the wrong order."], "caution": "The crystal's structure or ground state is in some doubt; see the notes after the results.", "values": {"unscreened_plasma_energy_of_free_electrons_eV": 1.97, "polarisation_of_plasmon_and_onset": "none, as they are those of the mean ε", "lowest_plasmon_eV": 12.97, "interband_onset_eV": null, "reflectance_percent": {"450 nm": 56, "550 nm": 59, "633 nm": 62, "650 nm": 62}, "permittivity_at_633_nm": {"ε1": -2.4, "ε2": 31}, "interband_ε2": {"0.5 eV": 99, "0.75 eV": 63, "1 eV": 51, "1.25 eV": 47, "1.5 eV": 43, "2 eV": 30, "3 eV": 21, "5 eV": 9.6}, "plasmonic_quality_−ε1/ε2_at_633_nm": 0.08, "colour_CIELAB": {"L*": 82, "a*": 1, "b*": 3, "C*": 3}, "sunlight_absorbed_by_an_opaque_piece_percent": 37, "daylight_through_a_10_nm_film_percent": 16, "width_of_hyperbolic_range_eV": 0.0, "absorption_of_a_small_sphere_in_water_um2_per_um3": {"400 to 700 nm": 11, "700 to 1350 nm": 3.2}, "mean_interband_ε2_from_800_to_2500_nm": 56}, "structure": {"cell": {"a": 10.71, "c": 6.111}, "sites": [["Pu", "4b", 0, 0.5, 0.25], ["Pu", "16k", 0.086, 0.2136, 0], ["Ru", "4a", 0, 0, 0.25], ["Ru", "8h", 0.1572, 0.6572, 0]], "relaxed_in": "r²SCAN", "starting_structure": "a measured one from the Crystallography Open Database"}, "ground_state": {"method": "r²SCAN", "program": "dft", "energy_above_hull_meV_per_atom": 3, "magnetic_order": "ferrimagnetic", "kind_of_order_is_decided_in_this_method": false}, "notes_on_the_results": {"notes": ["The free electrons' plasma energy is 1.97 eV (1.9 across c and 2.0 along c). The mean ε₁ first rises through zero at 0.30 eV, but with an ε₂ of 160 that is too damped to count as a plasmon. The lowest zero that is sharp, or has little loss, is the plasmon at 12.97 eV.", "The mean ε₂ of the transitions between bands is already over 1 at 0.3 eV, the lowest energy that is looked at, so no onset is given. A clear window, in which it stays under 1 just above the plasmon, is looked for only where the plasmon lies under 5 eV.", "At 633 nm, depending on the polarisation, it reflects 63% across c and 60% along c, a contrast of 3 points.", "The absorption of a small sphere of it in water has no strong, clear peak between 0.5 and 5 eV, but rises to 53 μm² per μm³ by 5 eV. The sphere's plasmon needs ε₁ near −3.5 and a small ε₂.", "From 0.54 eV to 0.87 eV, ε₁ is negative for one polarisation and positive for another, and that is the widest of several such stretches. But to count as hyperbolic it has to be larger in size than ε₂ in both, and no such range is 0.05 eV wide. Within that stretch it comes nearest at 0.72 eV, where ε is −6.3 + 77i across c and 17 + 47i along c.", "The remaining notes are on the crystal's structure and ground state.", "Its volume ends 6% larger and its cell's c ends 7% longer than in the measured structure from which it began, which is beyond the usual error.", "The magnetic order is undecided, since the lowest states are too close to rank with confidence."]}, "run_times": {"this_property": ["r²SCAN single point with independent-particle optics (16 atoms, 256 k-points, 249 empty bands, k·p interpolation between the k-points, spin-polarised): 2.1 h on 16 vCPUs (AMD EPYC)."]}}